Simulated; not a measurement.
{"formula": "GePoO4", "space_group": "I4_1/amd", "property": "effective masses", "method": {"name": "r²SCAN without spin–orbit coupling or phonons, as the bare bands' conductivity masses, averaged over each edge's carriers at 300 K", "program": "The DFT code and BoltzTraP2 26.3.1", "known_error": "Without spin–orbit coupling, masses in compounds of Tl, Pb, Bi, Po or At can be far off, and in our tests on two lead chalcogenides were about four times the measured ones or more."}, "notes": ["A carrier's mass is the harmonic mean over directions.", "The distance to the next band is the least at one k-point, among the states within 0.1 eV of the edge.", "Spin–orbit coupling on its heavy atoms can change the masses markedly.", "Coordinates of k are in the reciprocal axes of the conventional cell.", "The remaining notes are on the crystal's structure and ground state.", "Nearly all the compounds of Po from which the hull is built are copies of like elements' compounds, so a missing competing phase is likelier than usual.", "Without spin–orbit coupling, the gap in r²SCAN of a compound of Pb, Bi or Po can be far wider than the real one, as it is in PbTe and Bi₂Te₃.", "With spin–orbit coupling a gap in r²SCAN is usually too narrow, so it needn't be nearer the real one than the gap without."], "structure": {"origin_choice": 2, "cell": {"a": 7.043, "c": 6.44}, "sites": [["Ge", "4a", 0, 0.75, 0.125], ["Po", "4b", 0, 0.25, 0.375], ["O", "16h", 0, 0.0681, 0.6888]], "relaxed_in": "r²SCAN", "starting_structure": "a guess, made by putting other elements into another crystal's structure, with its cell estimated from like compounds, by learned potentials and a fit to DFT's volumes"}, "values": {"electron_mass_mₑ": 1.1, "electron_masses_by_direction_mₑ": {"in the ab plane": 2.6, "along c": 0.5}, "electron_density_of_states_mass_mₑ": 2.5, "effective_density_of_conduction_states_at_300_K_per_cm3": 9.9e+19, "conduction_bottom_at": "near k = (0, 0, 0.32)", "distance_to_the_next_conduction_band_eV": 0.72, "hole_mass_mₑ": 0.77, "hole_masses_by_direction_mₑ": {"in the ab plane": 0.54, "along c": 6.7}, "hole_density_of_states_mass_mₑ": 3.1, "effective_density_of_valence_states_at_300_K_per_cm3": 1.3e+20, "valence_top_at": "near k = (0.38, 0.38, 0)", "distance_to_the_next_valence_band_eV": 0.0}, "ground_state": {"method": "r²SCAN", "program": "dft", "energy_above_hull_meV_per_atom": 36, "magnetic_order": "none"}, "notes_on_the_results": {"notes": ["The remaining notes are on the crystal's structure and ground state.", "Another structure of this formula, one built by analogy with a form of ThGeO₄, in space group I4_1/a, lies 22 meV per atom below the crystal."]}, "run_times": {"this_property": ["r²SCAN single point with band energies, 2 runs (12 atoms, 4×4×4 k-mesh): 10 s (bands at 2 k-points) and 14 s (bands at 40 k-points) on 4 vCPUs (Intel Xeon).", "r²SCAN single point with band energies, 5 runs (12 atoms, 4×4×4 k-mesh): from 8 s (bands at 243 k-points) to 19 s (bands at 320 k-points) on 16 vCPUs, summing to 76 s.", "BoltzTraP2, band interpolation and Boltzmann transport (12 atoms, 4 bands, 720 irreducible k-points): 31 s on 4 vCPUs (AMD EPYC).", "Together these used 24 vCPU-minutes."]}}